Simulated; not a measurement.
{"formula": "Ba2ZnSi2O7", "space_group": "C2/c", "property": "the electronic and static permittivities, Born charges and optical vibrations at Γ", "method": {"name": "the dielectric response, starting from the crystal as relaxed in revPBE", "program": "our DFT code", "run_in": "revPBE", "as_run": ["Our DFT code calculated the response to a field and the vibrations at Γ by perturbation theory in revPBE, for the relaxed crystal."], "by_quantity": ["birefringence: revPBE, of the electrons alone, at long wavelengths; in size", "refractive index: revPBE, of the electrons alone, at long wavelengths"], "in_general": "Perturbation theory gives the electronic permittivity and, except in most magnets, the Born charges. Where it can't take the ground state's functional, another stands in. Harmonic vibrations give the ions' part. Against measurements, r²SCAN's electronic permittivity was typically 5% off (HSE06's 2%), at worst 31% high or 66% low, and the top frequency 3%. Across 120 crystals, r²SCAN's static permittivity was typically 4% off below 20, and 21% above. Our DFT code gives the electrons' response and force constants. A repeat uses VASP. Our own scripts take slopes where runs give only forces or Berry phases, impose symmetry and sum rules, find the modes, and apply Gonze and Lee's formulas."}, "notes": ["Our DFT code calculated the response to a field and the vibrations at Γ by perturbation theory in revPBE, for the relaxed crystal."], "structure": {"cell": {"a": 8.597, "b": 10.938, "c": 8.614, "beta": 110.79}, "sites": [["Ba", "8f", 0.2275, 0.0397, 0.4754], ["Zn", "4e", 0, 0.7423, 0.25], ["Si", "8f", 0.1126, 0.2803, 0.1368], ["O", "4e", 0, 0.3333, 0.25], ["O", "8f", 0.0269, 0.3508, 0.9565], ["O", "8f", 0.1076, 0.1318, 0.1325], ["O", "8f", 0.202, 0.1577, 0.7683]], "relaxed_in": "revPBE", "starting_structure": "a measured one from the Crystallography Open Database"}, "values": {"electronic_permittivity": 3.1, "static_permittivity": 11.2, "refractive_index": 1.76, "birefringence": 0.027, "lowest_optical_vibration_at_Γ_in_cm⁻¹": 51, "highest_vibration_at_Γ_without_the_longitudinal_shift_in_cm⁻¹": 929, "highest_vibration_at_Γ_with_the_longitudinal_shift_in_cm⁻¹": 993}, "notes_on_the_results": {"notes": ["Electronic permittivity ε∞, with the ions held: 3.08 along b, and from 3.06 to 3.15 in the plane of a and c, with a mean of 3.10. Well below the gap and above the vibrations, the mean gives a refractive index of 1.760, and the birefringence is 0.027.", "Born charges in e, as means over directions, with their range over an element's sites: Ba +2.69, Zn +2.07, Si +2.90, O −1.98 to −1.87.", "Static permittivity, with the ions free and the cell held: 8.84 along b, and from 12.3 to 12.5 in the plane of a and c, with a mean of 11.2. Of the 8.14 that the ions add to the mean, 1.55 comes from the vibration at 96 cm⁻¹ (kinetic energy 44% Ba, 23% O, 21% Zn and 12% Si), 1.27 from that at 87 cm⁻¹ (43% Ba, 25% O, 21% Zn and 11% Si) and 1.18 from that at 151 cm⁻¹ (64% O and 29% Zn). The lowest vibration that adds 0.1 or more is at 77 cm⁻¹ (91% Ba), and adds 0.22. The polar vibrations' mean frequency, weighted by what each adds and taken over inverse squares, is 123 cm⁻¹.", "Optical vibrations at Γ, without the longitudinal shift, run from 51 to 929 cm⁻¹, and number 69. The lowest one's kinetic energy is 57% O and 27% Zn, and the highest one's 53% O and 47% Si. With the field that a long polar wave brings, the highest frequency in any direction is 993 cm⁻¹."]}, "run_times": {"this_calculation": ["Our DFT code, revPBE DFPT Γ-point phonons, permittivity and Born charges with their ground state (24 atoms, 30 k-points, 30-point k-mesh for the density and further k-points of its own for the field's response): 36 s on 16 vCPUs (AMD EPYC)."]}}